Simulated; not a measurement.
{"material": "amorphous SiO₂/largely crystalline HfO₂ with an oxide layer of 50% Gd and 50% P", "family": "dipole layers between amorphous silica and largely crystalline hafnia", "design": {"dopant": "P", "codopant": "Gd", "share": 50}, "added_cations_1e14_per_cm2": {"Gd": 3.63, "P": 3.63}, "method": "Learned potentials made this structure. NEP89 quenched the two films, and PET-MAD relaxed them, and then, with every mass set to 25 u, melted the middle of the stack at 5000 K, held it at 3200 K for 4.5 ps, cooled it to 1400 K in 9 ps and then to 100 K, and relaxed it. r²SCAN in VASP at 420 eV (PAW, Γ point, dipole correction) then relaxed it for up to 12 steps, towards 0.12 eV/Å. Atoms tagged 0 stayed where the potentials put them, and those tagged 2 moved as one body. A threshold shift is the vacuum step of a blank, which is the same stack with a layer of HfO₂, less this stack's. The learned potential is poor for open 4f shells, so it melted Y in place of Gd, and only the DFT relaxation tells the two apart. There Gd is trivalent, with its 4f electrons held in the core, so their levels are left out of the gap. In trials with P alone, no chain of bonds joined the silica to the hafnia in 3 of 16 cells. The shift of such a cell is that of two separate faces with the oxide between them, and not of a bonded gate stack. Our DFT code has no PAW file of Eu, Gd or Yb with 4f in the core, so VASP calculated these cells. The undoped ones are our DFT code's.", "check_against_measurements": "This method missed its check: for six elements, differences between mean shifts were 0.32 V off, where 0.25 was allowed and predicting no change gives 0.44. That supports a large change's direction, and not its size. The other quantities are unchecked. Measured with Gd alone, in other stacks: about −0.35 V from a cap of unknown dose, though +0.11 V without the gate's silicon overlayer (Caraveo-Frescas et al., Applied Physics Letters, 2012). No measured shift was compared for P.", "limits": "There is no silicon channel, gate metal or fixed charge, and the layer was put at the interface by hand. The potentials have no explicit long-range electrostatics. PET-MAD's energies favour large dipoles more than r²SCAN's do, so it probably exaggerates differences between layers. The slab's free faces can set its gap. The melt's height is fixed by an assumed volume for each oxide, which the added thickness mostly repeats.", "note": "This is one small glass. Its step scatters from glass to glass by 0.6 to 1.2 V, depending on the layer, so only the mean of many is a prediction. A state's shares are of its weight inside VASP's PAW spheres, and another division would give other shares.", "zero_of_the_shifts": "The blank only adds HfO₂ to HfO₂, which should shift nothing, yet its vacuum step lies 0.26 ± 0.05 V from that of the stack with no layer, for an unknown cause. So the zero of these shifts is unsure by about that much, and those from the blank were mostly more negative than the measured ones.", "threshold_shift_of_all_cells_V": {"mean": -0.364, "standard_error": 0.089, "cells": 127, "mean_from_the_stack_with_no_layer": -0.092}, "r2SCAN": {"vacuum_step_hafnia_less_silica_eV": -0.725, "slab_gap_eV": 4.109, "highest_filled_state_shares": {"O": 0.89, "Si": 0.0, "Hf": 0.11, "Gd": 0.0, "P": 0.0}, "lowest_empty_state_shares": {"O": 0.14, "Si": 0.0, "Hf": 0.85, "Gd": 0.01, "P": 0.0}, "threshold_shift_V": -1.17, "largest_force_left_eV_per_angstrom": 0.12, "dopants": {"Gd": {"effective_coordination_number": 5.74, "oxygen_bond_angstrom": 2.308, "share_of_its_oxygens_on_Si": 0.43, "share_of_its_oxygens_on_Hf": 0.57}, "P": {"effective_coordination_number": 3.96, "oxygen_bond_angstrom": 1.531, "share_of_its_oxygens_on_Si": 0.31, "share_of_its_oxygens_on_Hf": 0.44}}, "Si_O_Si_bridges": 40, "oxygens_on_one_Si": 16, "O_O_bonds": 0}, "structure_from_the_learned_potentials": {"cell_angstrom": [10.5, 10.5, 30.0], "elements": "O O O O Si Si O Si Si Si Si O O Si O O O O Si O O O Si O O O Si Si O Si Si Si Si O O O O Si O O O Si O Si O O O O Si O O O O O O Si Si O Si O O O O O Si O O O O Si O O Hf O O O O O O O O O O O O O O Hf O Hf O Hf O O Hf O O O O O Hf Hf O Hf O O O O O Hf O Hf Hf Hf O Hf O Hf O Hf O O O O O O Hf Hf Hf O Hf O O O Hf Hf Hf O O O O Hf Hf O O Gd O O P O P O O Gd O O O O O Gd P P O O Gd O O O", "tags": "111001101011111101001001001001000101011101111011100000110100111010100101112111121122211222112212121121212222222112221212121211122212112121121112111111111111111111111111", "positions_angstrom": [[1.6, 4.278, 11.264], [0.748, 8.944, 12.113], [0.521, 3.949, 16.489], [1.158, 9.436, 7.406], [10.282, 9.322, 8.213], [8.052, 6.425, 11.862], [2.874, 2.937, 13.177], [3.871, 9.848, 6.721], [0.843, 5.006, 15.232], [7.702, 5.45, 6.672], [3.918, 0.183, 9.654], [3.134, 8.533, 11.59], [0.913, 6.733, 10.417], [8.039, 9.882, 13.858], [9.415, 0.239, 13.512], [2.448, 5.283, 15.493], [6.388, 6.367, 6.473], [2.2, 10.382, 13.532], [8.786, 3.986, 9.065], [4.925, 8.612, 6.551], [10.232, 4.547, 9.458], [4.45, 1.598, 9.042], [5.206, 7.167, 7.234], [0.446, 2.197, 12.555], [5.641, 7.363, 8.799], [8.546, 9.056, 5.633], [4.163, 7.495, 12.24], [4.771, 2.083, 7.529], [7.656, 3.997, 5.938], [1.134, 5.153, 10.002], [1.164, 9.407, 5.795], [3.706, 4.853, 8.129], [9.131, 0.048, 6.036], [4.962, 4.876, 9.193], [3.899, 6.18, 7.193], [8.842, 4.987, 12.008], [9.299, 10.493, 7.665], [1.476, 3.483, 12.67], [8.354, 2.352, 12.568], [4.419, 6.371, 11.129], [9.624, 7.906, 7.752], [9.623, 1.893, 13.43], [5.003, 4.82, 14.354], [6.726, 0.317, 16.527], [5.331, 10.156, 10.499], [0.422, 7.996, 5.387], [2.686, 0.28, 10.758], [6.978, 6.188, 10.67], [5.538, 6.197, 9.955], [3.931, 3.467, 7.297], [6.352, 2.299, 7.397], [4.395, 0.877, 6.486], [0.125, 0.099, 5.329], [2.744, 9.601, 5.536], [9.596, 2.422, 14.913], [2.213, 9.783, 12.021], [9.46, 7.758, 6.117], [7.86, 3.396, 10.249], [7.792, 2.586, 6.743], [8.871, 6.288, 5.896], [9.118, 7.569, 11.419], [4.582, 5.555, 17.413], [7.242, 10.03, 12.375], [8.246, 1.367, 5.754], [7.89, 3.682, 11.825], [8.867, 2.793, 7.954], [0.733, 4.479, 13.716], [2.251, 5.004, 8.828], [7.91, 5.144, 8.278], [0.066, 8.032, 10.904], [3.472, 9.816, 8.309], [10.474, 9.211, 9.793], [9.713, 2.196, 16.907], [7.399, 6.734, 13.265], [1.431, 9.533, 24.668], [6.202, 7.0, 15.893], [7.457, 4.512, 14.791], [6.58, 4.677, 19.217], [5.24, 7.799, 19.404], [6.673, 6.035, 24.671], [0.194, 1.357, 18.53], [5.073, 0.733, 16.445], [1.745, 7.783, 22.851], [9.488, 9.538, 24.618], [9.485, 6.042, 24.626], [5.858, 0.596, 19.914], [8.029, 2.245, 20.692], [5.526, 0.785, 24.239], [4.276, 4.292, 22.658], [8.118, 6.038, 23.149], [3.158, 9.599, 21.028], [3.571, 7.734, 20.434], [4.275, 0.785, 22.653], [7.001, 4.287, 22.855], [6.364, 6.342, 18.204], [7.0, 0.786, 22.855], [2.64, 6.057, 20.99], [4.231, 6.045, 24.616], [10.05, 5.943, 20.436], [3.187, 2.235, 16.487], [5.529, 4.287, 24.243], [3.971, 0.879, 20.523], [6.999, 7.787, 22.857], [0.852, 4.435, 20.882], [1.748, 0.785, 22.851], [9.528, 0.787, 22.665], [9.487, 2.536, 24.62], [6.674, 9.537, 24.671], [1.746, 4.289, 22.845], [2.863, 9.534, 23.135], [4.232, 9.538, 24.608], [9.716, 1.024, 20.518], [8.033, 6.499, 15.175], [0.283, 0.785, 24.246], [9.527, 4.289, 22.666], [5.525, 7.786, 24.244], [0.22, 9.686, 20.284], [0.284, 4.286, 24.247], [1.696, 6.438, 17.594], [0.281, 7.784, 24.249], [8.102, 6.081, 17.201], [1.43, 6.032, 24.669], [8.659, 10.391, 18.85], [1.43, 2.539, 24.662], [6.699, 9.504, 17.429], [8.856, 3.493, 18.202], [6.936, 9.437, 19.439], [2.866, 6.036, 23.138], [8.116, 9.537, 23.147], [4.233, 2.537, 24.607], [7.143, 2.828, 18.996], [6.674, 2.536, 24.667], [10.057, 7.882, 18.49], [3.5, 7.922, 16.539], [8.118, 2.536, 23.146], [9.518, 7.957, 20.427], [2.865, 2.538, 23.133], [3.067, 2.496, 21.023], [8.202, 9.532, 21.104], [9.528, 7.784, 22.665], [7.07, 0.021, 14.966], [0.004, 9.831, 18.14], [4.337, 6.367, 15.468], [4.275, 7.785, 22.655], [3.746, 7.176, 13.717], [3.884, 1.546, 14.288], [8.744, 8.557, 14.487], [2.468, 8.407, 18.818], [4.179, 1.554, 17.46], [5.58, 8.359, 12.222], [2.264, 7.838, 17.409], [10.204, 6.188, 15.412], [4.874, 0.209, 12.872], [2.772, 4.317, 17.541], [7.531, 1.612, 17.119], [10.08, 0.155, 16.284], [4.996, 2.624, 18.187], [1.262, 8.801, 16.689], [6.433, 4.003, 12.508], [10.059, 5.616, 18.075], [6.209, 3.948, 14.087], [5.728, 9.867, 11.99], [0.267, 2.588, 21.01], [3.452, 0.671, 18.459], [0.39, 9.381, 14.69], [7.701, 7.492, 19.589], [1.273, 4.304, 19.024], [5.867, 2.527, 14.459]]}, "structure_after_r2SCAN": {"cell_angstrom": [10.5, 10.5, 30.0], "elements": "O O O O Si Si O Si Si Si Si O O Si O O O O Si O O O Si O O O Si Si O Si Si Si Si O O O O Si O O O Si O Si O O O O Si O O O O O O Si Si O Si O O O O O Si O O O O Si O O Hf O O O O O O O O O O O O O O Hf O Hf O Hf O O Hf O O O O O Hf Hf O Hf O O O O O Hf O Hf Hf Hf O Hf O Hf O Hf O O O O O O Hf Hf Hf O Hf O O O Hf Hf Hf O O O O Hf Hf O O Gd O O P O P O O Gd O O O O O Gd P P O O Gd O O O", "tags": "111001101011111101001001001001000101011101111011100000110100111010100101112111121122211222112212121121212222222112221212121211122212112121121112111111111111111111111111", "positions_angstrom": [[1.625, 4.311, 11.238], [0.808, 8.934, 12.087], [0.59, 4.064, 16.434], [1.158, 9.436, 7.406], [10.282, 9.322, 8.213], [8.083, 6.45, 11.827], [2.937, 3.023, 13.156], [3.871, 9.848, 6.721], [0.927, 5.126, 15.192], [7.702, 5.45, 6.672], [3.941, 0.18, 9.644], [3.191, 8.573, 11.521], [0.922, 6.749, 10.378], [8.092, 9.952, 13.791], [9.479, 0.289, 13.466], [2.531, 5.393, 15.458], [6.388, 6.367, 6.473], [2.249, 10.407, 13.49], [8.786, 3.986, 9.065], [4.925, 8.612, 6.551], [10.236, 4.544, 9.439], [4.45, 1.598, 9.042], [5.206, 7.167, 7.234], [0.508, 2.262, 12.542], [5.641, 7.363, 8.799], [8.546, 9.056, 5.633], [4.203, 7.541, 12.214], [4.771, 2.083, 7.529], [7.656, 3.997, 5.938], [1.13, 5.168, 9.985], [1.164, 9.407, 5.795], [3.706, 4.853, 8.129], [9.131, 0.048, 6.036], [4.965, 4.882, 9.19], [3.899, 6.18, 7.193], [8.88, 5.015, 11.973], [9.299, 10.493, 7.665], [1.53, 3.551, 12.658], [8.404, 2.384, 12.55], [4.459, 6.38, 11.143], [9.624, 7.906, 7.752], [9.685, 1.94, 13.405], [5.073, 4.938, 14.324], [6.802, 0.404, 16.464], [5.377, 10.166, 10.449], [0.422, 7.996, 5.387], [2.713, 0.314, 10.738], [7.01, 6.198, 10.638], [5.557, 6.196, 9.954], [3.931, 3.467, 7.297], [6.352, 2.299, 7.397], [4.395, 0.877, 6.486], [0.125, 0.099, 5.329], [2.744, 9.601, 5.536], [9.656, 2.504, 14.873], [2.252, 9.802, 11.986], [9.46, 7.758, 6.117], [7.861, 3.41, 10.249], [7.792, 2.586, 6.743], [8.871, 6.288, 5.896], [9.145, 7.595, 11.387], [4.673, 5.698, 17.358], [7.3, 10.06, 12.298], [8.246, 1.367, 5.754], [7.92, 3.711, 11.823], [8.867, 2.793, 7.954], [0.805, 4.579, 13.682], [2.251, 5.004, 8.828], [7.91, 5.144, 8.278], [0.096, 8.05, 10.886], [3.472, 9.816, 8.309], [10.493, 9.239, 9.786], [9.782, 2.308, 16.854], [7.429, 6.773, 13.222], [1.499, 9.675, 24.574], [6.268, 7.127, 15.793], [7.513, 4.603, 14.776], [6.663, 4.812, 19.108], [5.348, 7.921, 19.368], [6.741, 6.177, 24.577], [0.224, 1.481, 18.484], [5.149, 0.818, 16.417], [1.813, 7.925, 22.758], [9.556, 9.68, 24.525], [9.553, 6.184, 24.532], [5.918, 0.711, 19.823], [8.089, 2.368, 20.575], [5.594, 0.927, 24.146], [4.344, 4.434, 22.564], [8.185, 6.18, 23.055], [3.257, 9.732, 20.958], [3.688, 7.865, 20.396], [4.343, 0.927, 22.56], [7.069, 4.429, 22.762], [6.442, 6.489, 18.138], [7.068, 0.928, 22.761], [2.725, 6.21, 20.916], [4.299, 6.187, 24.523], [10.116, 6.094, 20.382], [3.247, 2.303, 16.425], [5.597, 4.429, 24.149], [4.044, 1.006, 20.454], [7.067, 7.929, 22.764], [0.882, 4.553, 20.84], [1.816, 0.927, 22.757], [9.596, 0.929, 22.571], [9.555, 2.678, 24.526], [6.742, 9.679, 24.577], [1.814, 4.431, 22.752], [2.931, 9.676, 23.041], [4.3, 9.68, 24.514], [9.771, 1.148, 20.445], [8.083, 6.603, 15.124], [0.351, 0.927, 24.152], [9.595, 4.431, 22.572], [5.593, 7.928, 24.15], [0.288, 9.823, 20.225], [0.352, 4.428, 24.153], [1.8, 6.568, 17.552], [0.349, 7.926, 24.156], [8.158, 6.222, 17.116], [1.498, 6.174, 24.576], [8.743, 10.455, 18.774], [1.498, 2.681, 24.569], [6.783, 9.583, 17.357], [8.892, 3.609, 18.095], [7.014, 9.562, 19.363], [2.934, 6.178, 23.044], [8.184, 9.679, 23.054], [4.301, 2.679, 24.514], [7.203, 2.958, 18.899], [6.742, 2.678, 24.573], [10.159, 8.022, 18.432], [3.601, 8.044, 16.492], [8.186, 2.678, 23.052], [9.586, 8.101, 20.351], [2.933, 2.68, 23.039], [3.14, 2.626, 20.929], [8.262, 9.669, 21.023], [9.596, 7.926, 22.571], [7.132, 0.118, 14.893], [0.1, 9.958, 18.09], [4.412, 6.475, 15.436], [4.343, 7.927, 22.562], [3.771, 7.293, 13.702], [3.932, 1.576, 14.249], [8.769, 8.614, 14.423], [2.61, 8.517, 18.779], [4.246, 1.649, 17.402], [5.626, 8.398, 12.18], [2.38, 7.958, 17.38], [10.305, 6.338, 15.342], [4.95, 0.254, 12.81], [2.862, 4.404, 17.53], [7.606, 1.694, 17.06], [10.182, 0.254, 16.234], [5.052, 2.741, 18.108], [1.386, 8.929, 16.679], [6.476, 4.05, 12.509], [10.124, 5.75, 18.025], [6.263, 4.038, 14.087], [5.786, 9.897, 11.937], [0.308, 2.716, 20.952], [3.512, 0.785, 18.404], [0.457, 9.375, 14.675], [7.798, 7.629, 19.49], [1.306, 4.424, 18.99], [5.91, 2.629, 14.479]]}, "run_times": ["melt and quench of 2 cells with the learned potential PET-MAD, 64 runs (168 atoms): 2,026 to 5,715 s each on 4 vCPUs (AMD EPYC, Intel Xeon).", "r²SCAN relaxation in VASP, 127 runs (168 atoms): 1,042 to 12,945 s each on 16 vCPUs (AMD EPYC, Intel Xeon).", "HSE06 single point in VASP, 4 runs (168 atoms): 2,112 to 3,821 s each on 16 vCPUs (AMD EPYC)."]}